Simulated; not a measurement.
{"title": "On bare CoO(100), HfCl₄ converts the oxide: one Co atom leaves with Cl ligands, and the rest of the reagent stays", "sort": "conversion", "process": "A model of a step in thermal atomic layer etching. Materials and reagents are varied systematically, so this pair needn't be a known or workable etch.", "surface": "bare CoO(100). The reacting atom is one of the top Co atoms, chosen for its low coordination. It starts with 5 O as neighbours.", "notation": "Each energy is that of its equation's right side less the left, so it's negative where energy is released. What isn't in square brackets is a gas.", "series": [{"series": "On oxides, HfCl₄ converts the oxide: a metal atom leaves with Cl ligands, and the rest of the reagent stays", "what_changes": "the surface", "here": "bare CoO(100)"}, {"series": "On the (100) face of a rock-salt oxide, HfCl₄ converts the oxide: a metal atom leaves with Cl ligands, and the rest of the reagent stays", "what_changes": "the compound", "here": "CoO"}, {"series": "On bare CoO(100), a reagent converts the oxide: one Co atom leaves with Cl ligands, and the rest of the reagent stays", "what_changes": "the reagent", "here": "HfCl₄"}, {"series": "On bare CoO(100), MCl₄ converts the oxide: one Co atom leaves with Cl ligands, and the rest of the reagent stays", "what_changes": "the central atom M", "here": "Hf"}], "method": {"slab": "The slab was cut from the crystal, at r²SCAN+rVV10's lattice, as a stoichiometric and nonpolar one whose ending the learned potential PET-MAD chose. Both its sides were relaxed in r²SCAN+rVV10 before its lowest atoms were held. Its ions start in high spin, in an antiferromagnetic order. The searches for lower electronic states keep that order, and no Hubbard U is used. For this record DFT relaxed all but the 32 held atoms of the slab's 128 (Co₆₄O₆₄), in a periodic cell of 11.94 by 12.27 Å at 76° (1.42 nm²) that is 25 Å high.", "dft": "Plane-wave PAW DFT in our DFT code, with a cutoff of 570 eV (around which the plane waves fade out), the Γ point alone, Gaussian smearing of 0.02 eV and a dipole correction. Each gas is one molecule in a box, at the same cutoff. Structures were converged on r²SCAN+rVV10's own forces, to 0.03 eV/Å unless a doubt says otherwise, by our optimiser, in which a learned potential only chooses the next point. Each energy is then a single point with a search for lower electronic states, magnetic ones included. The values in HSE06-D3(BJ), rev-vdW-DF2 and RPBE are such single points on r²SCAN+rVV10's structures, and not those methods' own minima or saddles. RPBE has no dispersion term, so can put a state that dispersion binds, as it does a large adsorbed molecule, far too high.", "search": "Each changed surface was searched with the potential PET-MAD-S 1.6, learned from r²SCAN without spin, with D3(BJ) added, in 432 relaxations from random starts, short hot dynamics, ligands placed anew and hops of anions. That potential was shown Mg in place of Co. The lowest forms were then annealed and ranked again by a second learned potential, for further starts. Only forms in which every ligand is whole and bonded to some metal atom or the new centre, and no other metal atom has moved by over 1.6 Å, were counted. Those counts include a deeper search, from new starts and with more moves of anions, for the surface with 1 Hf in place of its Co atom, and 2 Cl adsorbed. Molecules' shapes and spins were searched with the learned potential OrbMol-v2. DFT relaxed the lowest one or few of each, and its own lowest is given. A lower form may exist."}, "known_errors": ["This sort of step hasn't been checked against measurements on surfaces.", "A search with twice the effort and another seed led DFT to a form of one of the changed surfaces over 0.1 eV lower in 11 of 46 repeated cases (by up to 1.33 eV). Those repeats were made without any deeper search. On halides, slabs with 1.5 to 2.1 times the atoms changed 12 cases' energies by 0.076 eV on average (2.1% of their mean size), and by at most 0.22. VASP, on the same structures and where it found the same total moments, changed 26 cases' energies by 0.035 eV on average (1.3% of their mean size), and by at most 0.18. A finer k-mesh changed 24 cases' energies by 0.007 eV on average (0.2% of their mean size), and by at most 0.08.", "With two or more ligands on the atom, one search alone can miss a far lower form. ", "Molecules and crystals passed our check of the changes between like cases, against measured or tabulated enthalpies, which include the vibrations that these energies lack. r²SCAN+rVV10's mean errors, with their shares of the enthalpies' mean size, were 0.17 eV (5%) for 19 sublimations of halides, 0.10 eV (9%) for 13 gaseous dimers and adducts, 0.31 eV (33%) for 9 gas reactions that each exchange two to four F for Cl (half of it from InF₃ alone) and 0.33 eV (35%) for 4 reactions that form gaseous acetylacetonates. In the first two groups its values mostly lie above the enthalpies. On r²SCAN+rVV10's structures the four shares were 4, 8, 50 and 52% in HSE06-D3(BJ); 11, 10, 39 and 46% in rev-vdW-DF2; 43, 42, 41 and 53% in RPBE; 4, 5, 35 and 24% in ωB97M-V.", "Energies are electronic ones, extrapolated to no smearing, with no zero-point, thermal or entropy terms and no spin–orbit coupling. They hold for this slab and coverage, and the slab's size wasn't varied for this case.", "These are differences between minima. No barrier was calculated, nor any decomposition of the ligands, and each gas is the one written molecule, though some would condense or form larger ones.", "A conversion counts from the free reagent and the bare surface, so it includes the binding of all that stays. The merely adsorbed reagent may lie far lower, so a negative value doesn't show that the oxide is etched."], "values": [{"quantity": "energy of the conversion", "definition": "[the starting surface] + HfCl₄ → [the surface with 1 Hf in place of its Co atom, and 2 Cl adsorbed] + CoCl₂", "eV": {"r²SCAN+rVV10": -1.76, "HSE06-D3(BJ)": -1.94, "rev-vdW-DF2": -1.74, "RPBE": -0.97}, "agreement": "The 3 methods with dispersion agree on the sign, and span 0.20 eV, or 11% of r²SCAN+rVV10's value. RPBE, without dispersion, has the same sign as r²SCAN+rVV10."}], "notes": ["In rev-vdW-DF2 a slab has next to no gap where r²SCAN+rVV10 gives it one, so those values are less sure.", "HSE06-D3(BJ)'s values are less sure, since the program warned of the starting surface and the surface with 1 Hf in place of its Co atom, and 2 Cl adsorbed (dispersion reference change).", "D3's coefficients for Co switch near these structures, by a step of about 0.08 eV for each such atom, so HSE06-D3(BJ)'s values, and any that build on them, are less sure."], "states": {"about": "All of these are r²SCAN+rVV10's, unless a key names another method. An atom's number is its place in the cell, and a bonded neighbour is any atom within about 1.3 times the sum of the covalent radii. Atoms' moments are Hirshfeld's. A slab's gap and edges are those of the whole thin slab at its k-points, surface states and underside included, so they aren't the material's own. Where a molecule has no bound empty level, its LUMO is a state of its box. The dipole is the whole cell's, and is positive where its positive end is on top. Numbers differ from state to state. Positions are those of the reacting atom, its ligands and their bonded neighbours, or of the atoms around a vacancy, with the vacuum along +z.", "each": [{"state": "the starting surface", "formula": "Co₆₄O₆₄", "bonded_neighbours_Å": {"Co55": "O103 2.09, O106 2.09, O81 2.10, O108 2.12, O105 2.12"}, "bonds_that_tie_it_to_the_surface_Å": {"Co55": [2.09, 2.09, 2.1, 2.12, 2.12]}, "bader_charges_e": {"Co55": 1.3}, "moments_muB": {"cell": 0.0, "Co55": 2.58, "sizes on the other Co": "2.53 to 2.58"}, "gap_eV": {"r²SCAN+rVV10": 1.05, "HSE06-D3(BJ)": 3.11}, "band_edges_from_the_vacuum_eV": {"r²SCAN+rVV10": {"highest_filled": -4.02, "lowest_empty": -2.96}, "HSE06-D3(BJ)": {"highest_filled": -5.07, "lowest_empty": -1.96}}, "dipole_e_Å": -0.01, "positions_Å": "Co55 2.99 6.04 12.30; O81 2.99 5.98 10.21; O103 1.49 7.51 12.33; O105 1.49 4.53 12.33; O106 4.48 7.51 12.33; O108 4.48 4.53 12.33"}, {"state": "HfCl₄", "formula": "HfCl₄", "bonded_neighbours_Å": {"Hf1": "Cl5 2.30, Cl4 2.30, Cl2 2.30, Cl3 2.30"}, "bader_charges_e": {"Hf1": 2.39, "Cl5": -0.6}}, {"state": "the surface with 1 Hf in place of its Co atom, and 2 Cl adsorbed", "formula": "Co₆₃HfO₆₄Cl₂", "other_starts_relaxed_by_dft_lie_higher_by_eV": [0.05, 0.13, 0.22], "bonded_neighbours_Å": {"Hf128": "O107 2.15, O102 2.15, O105 2.15, O104 2.15, O80 2.27, Cl129 2.60, Cl130 2.61"}, "bonds_that_tie_it_to_the_surface_Å": {"Hf128": [2.15, 2.15, 2.15, 2.15, 2.27]}, "ligands'_bonds_to_metal_atoms_Å": ["Cl: Cl129–Co61 2.46, Cl129–Hf128 2.60", "Cl: Cl130–Co55 2.44, Cl130–Hf128 2.61"], "bader_charges_e": {"Hf128": 2.64, "Cl129": -0.68, "Cl130": -0.68, "sum over the ligands": -1.36}, "moments_muB": {"cell": -3.0, "Hf128": -0.03, "sizes on the other Co": "2.53 to 2.59"}, "gap_eV": {"r²SCAN+rVV10": 1.04, "HSE06-D3(BJ)": 3.18}, "band_edges_from_the_vacuum_eV": {"r²SCAN+rVV10": {"highest_filled": -4.89, "lowest_empty": -3.85}, "HSE06-D3(BJ)": {"highest_filled": -6.07, "lowest_empty": -2.88}}, "dipole_e_Å": -0.71, "positions_Å": "Co55 2.99 9.01 12.50; Co61 2.99 3.01 12.50; O80 2.99 6.00 10.40; O102 1.43 7.41 12.23; O104 1.44 4.60 12.22; O105 4.55 7.41 12.23; O107 4.54 4.60 12.22; Hf128 2.99 6.01 12.67; Cl129 2.99 4.27 14.61; Cl130 2.99 7.76 14.60"}, {"state": "CoCl₂", "formula": "CoCl₂", "bonded_neighbours_Å": {"Co1": "Cl2 2.06, Cl3 2.06"}, "bader_charges_e": {"Co1": 1.06, "Cl2": -0.53, "Cl3": -0.53}, "moments_muB": {"molecule": 3.0, "Co1": 2.58, "Cl2": 0.21, "Cl3": 0.21}, "homo_lumo_gap_eV": {"r²SCAN+rVV10": 1.79, "HSE06-D3(BJ)": 4.3}, "positions_Å": "Co1 8.00 8.01 8.01; Cl2 9.47 9.05 7.00; Cl3 6.54 6.96 9.01"}]}, "run_times": ["r²SCAN+rVV10 relaxation in our DFT code, with the learned potential PET-MAD choosing the steps, 5 runs (128 to 130 atoms): 1,036 to 4,854 s each on 16 vCPUs (AMD EPYC, Intel Xeon).", "r²SCAN+rVV10 single point in our DFT code, with a search for lower electronic states, 5 runs (128 to 130 atoms): 737 to 4,145 s each on 16 vCPUs (AMD EPYC, Intel Xeon, Intel Xeon 6975P-C, Intel Xeon Platinum 8259CL).", "search for low forms with the learned potential PET-MAD and D3(BJ), 4 runs (129 to 130 atoms): 916 to 2,428 s each on 16 vCPUs (AMD EPYC, Intel Xeon).", "search for low forms with the learned potential PET-MAD and D3(BJ) (128 atoms): 2,340 s on 32 vCPUs (AMD EPYC).", "rev-vdW-DF2 single point in our DFT code, with a search for lower electronic states, 2 runs (128 to 130 atoms): 273 to 661 s each on 16 vCPUs (AMD EPYC, Intel Xeon 6975P-C).", "RPBE single point in our DFT code, with a search for lower electronic states, 2 runs (128 to 130 atoms): 866 to 1,572 s each on 16 vCPUs (AMD EPYC, Intel Xeon).", "HSE06-D3(BJ) single point in our DFT code, with a search for lower electronic states (128 atoms): 78 s on one H200.", "search for a molecule's low forms with the learned potential OrbMol-v2, 2 runs (3 to 5 atoms): 9 to 11 s each on 8 vCPUs (AMD EPYC, Intel Xeon).", "r²SCAN+rVV10 relaxation of a molecule in our DFT code, with the learned potential OrbMol-v2 choosing the steps, 2 runs (3 to 5 atoms): 17 to 84 s each on 16 vCPUs (AMD EPYC).", "r²SCAN+rVV10 single point of a molecule in our DFT code, with a search for lower electronic states, 2 runs (3 to 5 atoms): 41 to 79 s each on 8 vCPUs (AMD EPYC).", "rev-vdW-DF2 single point of a molecule in our DFT code, with a search for lower electronic states, 2 runs (3 to 5 atoms): 23 to 40 s each on 8 vCPUs (AMD EPYC).", "RPBE single point of a molecule in our DFT code, with a search for lower electronic states, 2 runs (3 to 5 atoms): 12 to 25 s each on 8 vCPUs (AMD EPYC).", "HSE06-D3(BJ) single point of a molecule in our DFT code, with a search for lower electronic states (5 atoms): 12 s on one H100.", "ωB97M-V single point of a molecule in our DFT code, with a search for lower electronic states, 2 runs (3 to 5 atoms): 16 to 27 s each on one H200.", "anneals by molecular dynamics, and relaxations with a learned potential, and not DFT (130 atoms): 118 s on one shared H100.", "HSE06-D3(BJ) single point in our DFT code, with a search for lower electronic states (130 atoms): 109 s on one H100.", "HSE06-D3(BJ) single point of a molecule in our DFT code, with a search for lower electronic states (3 atoms): 17 s on one H200."]}